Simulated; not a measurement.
{"property": "migration barrier of a dopant or an impurity", "host": "GaSb", "host_structure": "zinc-blende", "guest": "Pt", "defect": "interstitial Pt", "charge": 0, "unpaired_electrons": 0, "choice_of_charge": "A rough first look in r²SCAN tried the charges +2, +1 and 0, and set aside +2 and +1, for which it had no lowest form that held its carriers. This one was taken as the only one left. It needn't be the stable one at a given Fermi level.", "definition": "The highest point of the lowest path that was found on which the guest can travel without end in at least one direction, counted from the defect's lowest form (a form is a relaxed local minimum), at a fixed charge and spin. As for diffusion in equilibrium, the path needn't pass through that form, though a guest that starts there has to get out of it first. The guest may take a host atom's site while that atom stays beside it (within 3.3 Å for the lowest form, unless the path has a lower one, and about 4.7 Å on the way, or 0.3 Å more in the larger cell). It leaves out the energy to form the defect, and any trapping at others.", "method": "Plane-wave PAW DFT in our DFT code, on the host's r²SCAN lattice, with the supercell fixed and all atoms free. Forms were relaxed from many starts and joined by climbing-image elastic bands, in r²SCAN at 420 eV, in 64 sites with 2×2×2 k-points. The search then went on from its low forms and hops in 128 sites with one mean-value k-point. In all it took 70 relaxations and 36 bands in r²SCAN. r²SCAN's barrier is from single points on the deciding structures, at 520 eV with 2×2×2 k-points. HSE06's adds to each of those the change from r²SCAN to HSE06 in the 64-site cell, where both relaxed the forms and the bands. HSE06 had no search of its own. The barrier has no spin polarisation. Single points at 420 eV, with the searches' k-points, then tested the lowest form and the highest saddle against r²SCAN's triplet and, if that lay under 2.5 eV above, against a start with opposite spins. Warnings about magnetism can come from those. There is no zero-point, thermal, spin–orbit or added dispersion term.", "known_errors": "Against measured barriers of interstitials, r²SCAN missed 13 in covalent semiconductors, mostly silicon, by 0.11 eV on average (at worst 0.75 too low); 5 of H, Li and He in TiO₂, SnO₂ and In₂O₃ by 0.42 eV on average (at worst 1.15 too low); and 10 loosely measured ones, most in nitrides, by 0.43 eV on average (at worst 1.15 too low). HSE06 did about as well. None was of a halogen or in HfO₂, ZrO₂ or Al₂O₃, and a measured barrier can include trapping or be along a harder direction. The search can miss a lower form or path. A second one, with other random starts and twice the effort, moved 3 of 97 barriers by over 0.1 eV. VASP, on the same structures, came within 0.02 eV of 18 r²SCAN barriers of closed-shell defects in hosts with a gap, on average, and 0.11 at worst.", "migration_barrier_eV": {"r2SCAN": 0.54, "HSE06": 0.53}, "r2SCAN_barrier_is_for_travel": "in all three dimensions", "directions": {"about": "These are r²SCAN's as relaxed, and those by extent count from form A. Directions and planes are in the conventional cell, and stand for their equivalents, which together may span more dimensions than one path does. All but the lowest had a lighter search, and so are upper bounds.", "r2SCAN_barriers_by_extent_of_travel_eV": {"in all three dimensions": 0.56}}, "path": {"about": "Structures and energies here are r²SCAN's as relaxed, before the final single points, and energies count from form A. A letter stands for all of a form's copies by symmetry, and a hop may be taken either way. Up to five of the lowest forms are listed, with those on the path. Other atoms than those named may lie well off their sites. A hop's end can differ from its form's energy, since with few k-points the copies do, and since nearly alike structures count as one form.", "forms": {"A": {"r2SCAN_energy_eV": 0.0, "is": "Pt between the sites. Nearest to the guest are 3 Ga at 2.54 to 2.56 Å and 3 Sb at 2.70 to 2.71 Å."}, "B": {"r2SCAN_energy_eV": 0.58, "is": "Pt on a site of Ga, with a displaced Ga atom 2.4 Å from it. Nearest to the guest are 1 Ga at 2.40 Å and 4 Sb at 2.61 to 2.63 Å."}, "C": {"r2SCAN_energy_eV": 1.0, "is": "Pt on a site of Ga, with a displaced Ga atom 2.4 Å from it. Nearest to the guest are 1 Ga at 2.40 Å and 4 Sb at 2.63 to 2.65 Å."}}, "hops": [{"hop": 1, "between": ["A", "A"], "largest_moves": "Pt by 2.1 Å", "r2SCAN_energies_along_it_eV": [0.12, 0.27, 0.56, 0.38, 0.08, 0.01]}, {"hop": 2, "between": ["A", "A"], "largest_moves": "Pt by 2.3 Å", "r2SCAN_energies_along_it_eV": [0.12, 0.23, 0.51, 0.51, 0.55, 0.17, 0.12], "is_the_highest": true}], "a_sequence_of_hops_that_repeats": [1, 2], "at_the_highest_saddle": "Nearest to the guest are 3 Ga at 2.54 to 2.79 Å, 3 Sb at 2.61 to 2.79 Å and 1 Sb at 2.99 Å."}, "r2SCAN_as_relaxed_by_sites_in_the_supercell_eV": {"64": 0.54, "128": 0.56, "64, for the larger cell's form and saddle": 0.54}, "structures": {"about": "The cells are the host's r²SCAN ones. The atoms are those within 4.5 Å of the guest, in Å from it, as r²SCAN relaxed them. The saddle needn't lie beside the lowest form.", "space_group": "F-43m (216)", "conventional_cell_ang": [[6.132, 0.0, 0.0], [0.0, 6.132, 0.0], [0.0, 0.0, 6.132]], "supercell_ang": [[0.0, 12.265, 12.265], [12.265, 0.0, 12.265], [12.265, 12.265, 0.0]], "lowest_form": ["Pt 0.00 0.00 0.00", "Ga -2.27 -0.81 -0.81", "Ga 0.82 2.29 -0.82", "Ga 0.82 -0.82 2.29", "Sb 2.49 0.75 0.75", "Sb -0.73 0.76 -2.49", "Sb -0.73 -2.49 0.76", "Ga -2.23 2.24 2.24", "Sb -3.79 0.72 0.72", "Sb -0.71 3.81 0.72", "Sb -0.71 0.72 3.81", "Sb 2.32 -2.31 -2.31", "Ga 0.83 -0.82 -3.92", "Ga 0.83 -3.92 -0.82", "Ga 3.92 -0.81 -0.81"], "highest_saddle": ["Pt 0.00 0.00 0.00", "Ga -0.28 -0.07 2.53", "Ga 2.58 -0.07 -0.33", "Sb 1.44 1.71 1.35", "Sb -1.93 -1.75 0.94", "Sb 0.99 -1.72 -1.96", "Ga -0.32 2.75 -0.36", "Sb -1.90 1.22 -1.96", "Ga -0.50 -3.40 -0.54", "Ga -3.57 -0.27 -0.51", "Ga -0.46 -0.26 -3.62"]}, "warnings_in_any_run_including_those_set_aside": {"cutoff_below_recommended": "The cutoff of 420 eV is below the recommended 500 eV.", "lost_moment": "An atom or the cell lost its initial magnetic moment.", "neb_end_point": "The last end point has a residual force of 0.0571 eV/Å, so the barrier from this end point is underestimated."}, "run_times": ["a first look at one charge, with several r²SCAN relaxations side by side, in our DFT code (65 atoms): 1,228 s on 16 vCPUs (AMD EPYC).", "a stretch of the search, which is many r²SCAN relaxations and elastic bands, in our DFT code, 5 runs (65 to 129 atoms): 1,315 to 6,319 s each on 16 vCPUs (AMD EPYC).", "r²SCAN single point, in our DFT code, 2 runs (65 atoms): 71 to 128 s each on 16 vCPUs (AMD EPYC).", "r²SCAN single point, at the higher cutoff and on the finer mesh, in our DFT code, 3 runs (129 atoms): 196 to 261 s each on 16 vCPUs (AMD EPYC).", "relaxations in r²SCAN and then in HSE06, in our DFT code (65 atoms): 402 s on 16 vCPUs (AMD EPYC).", "elastic bands in r²SCAN and then in HSE06, with their ends' relaxations, in our DFT code, 2 runs (65 atoms): 852 to 1,564 s each on 32 vCPUs (AMD EPYC).", "HSE06 single point, in our DFT code (65 atoms): 370 s on 16 vCPUs (AMD EPYC).", "r²SCAN single points that test a closed shell against spin-polarised states, in our DFT code (129 atoms): 481 s on 16 vCPUs (AMD EPYC).", "r²SCAN and HSE06 single points that test a closed shell against spin-polarised states, in our DFT code, 2 runs (65 atoms): 2,069 to 2,377 s each on 16 vCPUs (AMD EPYC)."]}